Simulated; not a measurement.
{"formula": "CsSrCrO4", "space_group": "P2_1/m", "property": "relaxed structure and formation energy", "method": {"name": "r²SCAN+U (U = 1 eV on Cr)", "program": "dft", "known_error": "On oxides and halides with a U in our tests, it missed measured formation enthalpies by 0.03 eV per atom and volumes by 1% on average. Its competing phases and elements may have used any of our builds. Put on one zero, their energies agreed within 0.13 meV per atom in nine of ten, but about one magnetic run in fifty ended in another state."}, "notes": ["A learned potential took the relaxation's first steps, and DFT finished it. No distortion of lower symmetry was looked for, except any that an order of spins or orbitals brings, so the crystal may be unstable against one.", "The hull is built from a list of measured and predicted phases of these elements, in the same method. Most of those were relaxed by a learned potential and then loosely by DFT, which in a few left the potential's cell as it was.", "The energies of the metals with a U, and of O₂, F₂ and Cl₂, each have a shift that is fitted to measured formation enthalpies.", "A label such as O1 counts that element's sites, in the structure's order.", "The formation energy is relative to bcc Cs, fcc Sr (ferromagnetic in r²SCAN, unlike the real metal; the moments lower that metal by about 8 meV per Sr atom), Cr's fitted energy and O₂'s fitted energy.", "Our list of phases has no other structure of this formula, so none was compared.", "r²SCAN+U can choose the wrong magnetic order, or give one to a crystal that really has none."], "caution": "Some of these results are doubtful; see the notes after them.", "structure": {"cell": {"a": 6.073, "b": 5.907, "c": 7.981, "beta": 106.82}, "sites": [["Cs", "2e", 0.2057, 0.25, 0.4319], ["Sr", "2e", 0.2735, 0.25, 0.9514], ["Cr", "2e", 0.729, 0.25, 0.8327], ["O", "2e", 0.9066, 0.25, 0.7032], ["O", "2e", 0.9069, 0.25, 0.0405], ["O", "4f", 0.4519, 0.5239, 0.1925]], "relaxed_in": "r²SCAN+U (U = 1 eV on Cr)", "before_relaxation": {"source": "a calculated one from the Alexandria database", "space_group": "P2_1/m", "cell": {"a": 6.157, "b": 6.111, "c": 8.026, "beta": 106.14}, "sites": [["Cs", "2e", 0.2177, 0.25, 0.4303], ["Sr", "2e", 0.2842, 0.25, 0.9503], ["Cr", "2e", 0.7461, 0.25, 0.8416], ["O", "2e", 0.9052, 0.25, 0.6965], ["O", "2e", 0.9139, 0.25, 0.0502], ["O", "4f", 0.4361, 0.5257, 0.1833]]}}, "values": {"formation_energy_eV_per_atom": -2.398, "energy_above_hull_meV_per_atom": 54, "band_gap_eV": 0.51, "gap_is_direct": false, "least_direct_gap_eV": 0.54, "density_g_per_cm3": 4.08, "volume_Å3_per_atom": 19.57, "magnetic_order": "ferromagnetic", "kind_of_order_is_decided_in_this_method": false, "net_moment_μB_per_formula_unit": 1.0, "dimensions_of_bonding": 3, "is_polar": false, "nearest_neighbours_Å": {"Cr–O": 1.7, "Sr–O": 2.51, "Cs–O": 3.13}, "neighbours": {"Cs": "8 O at 3.13 to 3.39 Å", "Sr": "8 O (6 at 2.51 to 2.64 and 2 at 3.16 Å) and 2 Cr at 3.17 Å [1 more O at 3.70 Å]", "Cr": "4 O at 1.70 Å [CrO₄ tetrahedron, angles 103 to 115°]", "O1": "1 Cr at 1.70 Å, 1 Sr at 2.52 Å and 3 Cs (2 at 3.15 and 1 at 3.20 Å)", "O2": "1 Cr at 1.70 Å, 3 Sr (1 at 2.53 and 2 at 3.16 Å) and 1 Cs at 3.13 Å", "O3": "1 Cr at 1.70 Å, 2 Sr at 2.51 and 2.64 Å and 2 Cs at 3.19 and 3.39 Å"}, "shortest_distances_of_other_pairs_Å": {"Cs–Cr": 3.72, "Sr–Sr": 3.96, "Cs–Sr": 3.97}, "lowest_mixture_of_other_formulas": [{"formula": "Cs2CrO4", "space_group": "Pnma", "share_of_atoms": 0.5, "formation_energy_eV_per_atom": -2.105, "structure_is_from": "the Materials Project"}, {"formula": "Sr2CrO4", "space_group": "Pna2_1", "share_of_atoms": 0.5, "formation_energy_eV_per_atom": -2.801, "structure_is_from": "the Materials Project"}], "energy_above_that_mixture_meV_per_atom": 54}, "notes_on_the_results": {"notes": ["The lowest orders that were compared lie within 1 meV per magnetic atom of each other, so in this method the crystal would order only below about 10 K, if at all, unless other pairs of spins couple more strongly.", "Through its 8 O, Sr shares edges with 4 Sr and 4 Cr, and corners with 2 Sr. Through its 4 O, Cr shares edges with 4 Sr. That count leaves out Cs.", "The magnetic order is undecided, since the lowest states are too close to rank with confidence.", "Occupations of the d shells' natural orbitals, out of 1 for each spin, with U = 1 eV on Cr: Cr, majority 0.97, 0.44, 0.43, 0.41, 0.37 and minority 0.39 × 2, 0.36, 0.34, 0.27.", "The electrons with a U may settle in several states, and this is the lowest that a search found in this cell.", "The band gap is indirect, from the zone-boundary point k = (0, 0, 0.5) to Γ. Both edges of the gap belong to the majority spin. The least direct gap within one spin lies at the zone-boundary point k = (0, 0, 0.5). Here k is in the reciprocal axes of the conventional cell.", "In our tests on oxides of tetravalent or pentavalent Cr, so narrow a gap in r²SCAN with a U was typically a quarter of HSE06's. So it may be several times too narrow, though the only one that we could set against measurement was too wide."]}, "run_times": {"relaxation_and_ground_state": ["The learned potential PET-OMat, first guess at the structure, which DFT may not use (14 atoms): 6 s on 4 vCPUs (AMD EPYC).", "r²SCAN+U single point, 5 runs (14 atoms): from 13 s (36 k-points, spin-polarised) to 24 s (24 k-points, spin-polarised, light settings) on 4 vCPUs, summing to 89 s.", "r²SCAN+U single point, 16 runs (spin-polarised): from 6 s (14 atoms, 80 k-points, light settings) to 47 s (28 atoms, 80 k-points) on 16 vCPUs, summing to 4.9 min.", "r²SCAN+U search for the lowest filling of the orbitals, 2 runs (14 atoms, 12 k-points, spin-polarised, light settings): 16 s to 2.2 min each on 4 vCPUs (AMD EPYC).", "r²SCAN+U relaxation (14 atoms, 72 k-points, spin-polarised, 6 steps): 22 s on 16 vCPUs (Intel Xeon).", "r²SCAN+U single point with band energies, 2 runs (14 atoms, 160 k-points, spin-polarised): 12 s (bands at 30 k-points) and 29 s (bands at 163 k-points) on 16 vCPUs.", "Together these used 1.9 vCPU-hours."]}}